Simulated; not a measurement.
{"formula": "FrAgPuSe3", "space_group": "Cmcm", "property": "electric field gradients and quadrupole couplings", "method": {"name": "r²SCAN+rVV10", "program": "dft", "known_error": "In our tests on 74 crystals, none a known magnet or with a U, 83 quadrupole couplings lay typically 10% from the measured ones, but small ones can be far off, and in four salts with nearly degenerate d orbitals Fe's Mössbauer splittings were mostly 1.6 to 3 times too large."}, "notes": ["The gradients are for atoms at rest. Vzz is the tensor's principal value of largest size. A site's number counts its element's sites in the structure's order.", "Spin–orbit coupling is left out, which can move the gradients at and beside Pu. In our tests it moved some heavy elements' by next to nothing, and Bi's in Bi₂Se₃ by over half.", "We haven't compared a gradient at Fr with measurement, so the known error doesn't cover it.", "The gradients are those of the magnetic state, whose order, uneven filling of the orbitals or slight distortion can give a site a gradient or an asymmetry that the structure's symmetry forbids. Where it makes a site's atoms differ, the largest is given.", "The remaining notes are on the crystal's structure and ground state.", "Nearly all the compounds of Fr from which the hull is built are copies of like elements' compounds, so a missing competing phase is likelier than usual.", "A partly filled 5f shell has several states in r²SCAN, and a calculation can end in one that is up to 0.1 eV per atom above the lowest, with another gap and another ranking of the magnetic orders.", "r²SCAN puts the filled 5f levels of plutonium too high and the empty ones too low, so the real gap may be much wider than r²SCAN's.", "r²SCAN+rVV10 can choose the wrong magnetic order, or give one to a crystal that really has none."], "caution": "The crystal's structure or ground state is in some doubt; see the notes after the results.", "values": {"sites": {"Fr": {"Vzz_1e21_V_per_m2": 15.7, "asymmetry": 0.2}, "Ag": {"Vzz_1e21_V_per_m2": -3.24, "asymmetry": 0.31, "Vzz_axis": "along c"}, "Pu": {"Vzz_1e21_V_per_m2": null}, "Se1": {"Vzz_1e21_V_per_m2": 8.79, "asymmetry": 0.71}, "Se2": {"Vzz_1e21_V_per_m2": 8.17, "asymmetry": 0.09}}}, "structure": {"cell": {"a": 4.266, "b": 15.86, "c": 10.865}, "sites": [["Fr", "4c", 0, 0.2548, 0.25], ["Ag", "4c", 0, 0.5422, 0.25], ["Pu", "4a", 0, 0, 0], ["Se", "4c", 0, 0.943, 0.25], ["Se", "8f", 0, 0.3831, 0.5383]], "relaxed_in": "r²SCAN+rVV10", "starting_structure": "a guess, made by putting other elements into another crystal's structure, with its cell estimated from like compounds, by learned potentials and a fit to DFT's volumes"}, "ground_state": {"method": "r²SCAN+rVV10", "program": "dft", "energy_above_hull_meV_per_atom": 0, "magnetic_order": "antiferromagnetic", "kind_of_order_is_decided_in_this_method": false}, "notes_on_the_results": {"notes": ["In 10²¹ V/m², Vzz comes out as −22.1 (asymmetry 0.78) at Pu. That isn't given as a value, since the f shell may be partly filled, and this calculation can't be relied on for which of its orbitals are filled.", "By Löwdin's projections, Ag's d orbitals hold 9.80 electrons, and dxy + dx²−y² − (dxz + dyz)/2 − dz² is +0.05, with z along the axis of Vzz. These counts move charge from anions to cations, so they compare only between sites with like neighbours, and to about 0.03 electron. A positive imbalance makes Vzz more positive, but uneven p orbitals, which aren't counted, often outweigh it.", "The remaining notes are on the crystal's structure and ground state.", "The ground state's moments on plutonium are the spins alone, without the orbital moments that spin–orbit coupling brings. The real moments on plutonium, and their order, may be quite different, or they may vanish.", "The magnetic order is undecided, since the lowest states are too close to rank with confidence.", "The ground state's band edges weren't searched for again with spin–orbit coupling, so its gap with that may be too wide."]}, "run_times": {"this_property": ["r²SCAN+rVV10 single point with electric field gradients (24 atoms, 60 k-points, spin-polarised): 1.8 min on 16 vCPUs (Intel Xeon).", "r²SCAN+rVV10 single point (24 atoms, 60 k-points, spin-polarised): 3.2 min on 16 vCPUs (Intel Xeon).", "Together these used 80 vCPU-minutes."]}}